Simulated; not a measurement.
{"formula": "CuIrAsO6", "space_group": "C2/c", "property": "orbital make-up of the electronic states", "method": {"name": "r²SCAN+U (U = 3 eV on Cu), with Löwdin's projections of the states", "program": "our DFT code", "known_error": "In our tests on eleven compounds of Cr to Ni, VASP's U, which acts on other orbitals than our DFT code's, gave the d states 1 to 9 points more of the valence edge, in one made the lowest empty state another band's, and moved the d states' centre up by up to 0.4 eV and the anion's p down by up to 0.6 in the five where those were compared, while another choice of orbitals often changes a share by 10 to 60% of itself."}, "notes": ["Our DFT code projects the states on free atoms' orbitals, made orthogonal by Löwdin's method, and our own script averages over energy, so counts and shares are approximate.", "A shell's centre is the mean energy of the middle 80% of its filled states, over all its element's atoms, and its marks are the means around their 10% and 90% points. Its count includes its share of the bonds, so a formally empty shell has one too.", "What a shell has below the lowest energy that is counted, as in the 2s bands of N, O and F, is left out, so its count can be short.", "Energies are from the valence-band top, and states are counted down to −12 eV, or −17 for As 4s. A shell may have gaps between its marks, so its centre is a mean and needn't be a level. Weight in a distant band can pull a mark far out, and the centre too.", "The U lowers the filled states of the shell that it acts on and raises the empty ones, so these figures depend on its size.", "The shares of the highest filled and the lowest empty state are means over any states that are degenerate with them. Those within 0.3 eV can differ, since a flatter band nearby can outweigh that state.", "The rest of the states lies in shells that aren't named, such as most elements' outer s, or in no orbital, as between the atoms. Most metals' empty p shells aren't projected on, so their neighbours' counts and shares take in part of that weight.", "These states are calculated without spin–orbit coupling, which would split Ir 5d.", "The remaining notes are on the crystal's structure and ground state.", "The magnetic orders were compared without spin–orbit coupling, which is strong on Ir, and can change which is lowest.", "r²SCAN+U can choose the wrong magnetic order, or give one to a crystal that really has none.", "Where Cu is beyond divalent, the gap and the moments can be false: r²SCAN with a U gave both to LaCuO₃, whose films are paramagnetic metals (Wang et al., arXiv:2504.07369, 2025).", "With a U, an order of the d orbitals can distort a crystal far more than it really does."], "caution": "The crystal's structure or ground state is in some doubt; see the notes after the results.", "structure": {"cell": {"a": 4.849, "b": 8.859, "c": 8.796, "beta": 91.68}, "sites": [["Cu", "4a", 0, 0, 0], ["Ir", "4e", 0, 0.3139, 0.25], ["As", "4e", 0, 0.6387, 0.25], ["O", "8f", 0.15, 0.486, 0.3668], ["O", "8f", 0.1732, 0.2088, 0.8613], ["O", "8f", 0.1922, 0.1493, 0.3672]], "relaxed_in": "r²SCAN+U (U = 3 eV on Cu)", "starting_structure": "a calculated one from the Alexandria database"}, "values": {"filled_shells": {"Cu 3d": {"electrons_per_atom": 9.2, "centre_eV": -4.17, "lower_mark_eV": -6.2, "upper_mark_eV": -2.3}, "Ir 5d": {"electrons_per_atom": 6.4, "centre_eV": -4.19, "lower_mark_eV": -7.7, "upper_mark_eV": -0.4}, "As 4s": {"electrons_per_atom": 0.7, "centre_eV": -10.15, "lower_mark_eV": -10.9, "upper_mark_eV": -3.9}, "As 4p": {"electrons_per_atom": 1.1, "centre_eV": -6.75, "lower_mark_eV": -8.0, "upper_mark_eV": -3.4}, "O 2p": {"electrons_per_atom": 4.9, "centre_eV": -4.16, "lower_mark_eV": -7.6, "upper_mark_eV": -1.4}}, "shares_within_0.3_eV_of_the_valence_band_top_percent": {"O 2p": 51, "Ir 5d": 43, "Cu 3d": 2, "As 4p": 1, "As 4s": 1, "the rest": 2}, "shares_within_0.3_eV_of_the_conduction_band_bottom_percent": {"Ir 5d": 49, "O 2p": 44, "Cu 3d": 3, "As 4s": 1, "As 4p": 1, "the rest": 2}, "shares_of_the_highest_filled_state_percent": {"O 2p": 54, "Ir 5d": 39, "Cu 3d": 4, "the rest": 3}, "shares_of_the_lowest_empty_state_percent": {"Ir 5d": 49, "O 2p": 39, "Cu 3d": 7, "As 4s": 1, "As 4p": 1, "the rest": 3}}, "ground_state": {"method": "r²SCAN+U", "program": "our DFT code", "energy_above_hull_meV_per_atom": 73, "magnetic_order": "antiferromagnetic"}, "notes_on_the_results": {"notes": ["The remaining notes are on the crystal's structure and ground state.", "The crystal's relaxation began in space group P-31c with 18 atoms in the primitive cell, and didn't keep that symmetry.", "The electrons with a U may settle in several states, and this is the lowest that a search found in this cell.", "The ground state's band edges weren't searched for again with spin–orbit coupling, so its gap with that may be too wide.", "The crystal has moments on Ir, which has no U, and in our tests on such compounds the gap in r²SCAN+U was typically a third of HSE06's."]}, "run_times": {"this_property": ["Our DFT code, r²SCAN+U single point with density of states (36 atoms, 96 k-points, 539-point k-mesh for the density of states, spin-polarised): 3.8 min on 16 vCPUs (AMD EPYC)."]}}